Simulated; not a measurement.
{"formula": "Mg2CdO3", "space_group": "Cc", "property": "band gap under pressure", "method": {"name": "r²SCAN, from cells of slightly less and more volume with the shape and atoms relaxed, at 0 K", "program": "dft", "known_error": "In our tests of r²SCAN on nine mostly stiff crystals without moments, the gap's dE/d ln V was on average 1.0 eV from the measured one and its dE/dP 7 meV per GPa, though a soft crystal's error per GPa can be many times that."}, "notes": ["The remaining notes are on the crystal's structure and ground state.", "The gap of an oxide of Zn, Cd, In or tetravalent Sn in r²SCAN is often half the real one."], "caution": "The crystal's structure or ground state is in some doubt; see the notes after the results.", "values": {"gap_slope_with_pressure_meV_per_GPa": 21.8, "gap_slope_with_log_volume_eV": -2.57, "least_direct_gap_slope_with_log_volume_eV": -2.74, "hydrostatic_bulk_modulus_GPa": 118}, "structure": {"cell": {"a": 5.773, "b": 10.069, "c": 5.73, "beta": 108.78}, "sites": [["Mg", "4a", 0, 0.0827, 0], ["Mg", "4a", 0.0006, 0.2448, 0.4994], ["Cd", "4a", 0.0028, 0.4135, 0.0071], ["O", "4a", 0.3568, 0.0992, 0.1043], ["O", "4a", 0.362, 0.2666, 0.6335], ["O", "4a", 0.4041, 0.4187, 0.1359]], "relaxed_in": "r²SCAN", "starting_structure": "a calculated one from the Alexandria database"}, "ground_state": {"method": "r²SCAN", "program": "dft", "energy_above_hull_meV_per_atom": 126, "band_gap_eV": 2.24, "magnetic_order": "none"}, "notes_on_the_results": {"notes": ["With 2% less and more volume (steps of 0.02 in ln V), and the shape and atoms relaxed, the pressure changes by +2.45 and −2.26 GPa, which is a bulk modulus of 118 GPa. Each 1% of volume changes a by 0.34%, b by 0.31% and c by 0.38%, and the angles too.", "The r²SCAN gap changes by +52 meV when squeezed and by −51 meV when stretched, so dE/d ln V is −2.57 eV and dE/dP is 21.8 meV per GPa.", "The least direct gap changes by +55 meV when squeezed and by −54 meV when stretched, so its dE/d ln V is −2.74 eV and its dE/dP is 23.2 meV per GPa.", "The remaining notes are on the crystal's structure and ground state.", "Another structure of this formula, one from OQMD in space group P-3m1, lies 72 meV per atom below the crystal."]}, "run_times": {"this_property": ["r²SCAN relaxation in a fixed cell, 7 runs (12 atoms, 294 k-points): from 14 s (2 steps) to 34 s (4 steps) on 16 vCPUs (AMD EPYC), summing to 2.7 min.", "r²SCAN single point with band energies, 3 runs (12 atoms, 4×4×4 k-mesh, bands at 76 k-points): 24 to 27 s each on 4 vCPUs (AMD EPYC), summing to 77 s.", "Together these used 48 vCPU-minutes."]}}